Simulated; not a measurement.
{"formula": "MgPd5", "space_group": "Cmmm", "property": "orbital make-up of the electronic states", "method": {"name": "r²SCAN, with Löwdin's projections of the states", "program": "our DFT code", "known_error": "In our tests on 61 crystals, our DFT code and VASP agreed within 0.05 eV on a centre and 1 point on a share nine times in ten, but another choice of orbitals often changes a share by 10 to 60% of itself, and typically moves a centre by 0.1 eV, or by 0.3 for an early metal's d and 0.7 for a metal's p."}, "notes": ["Our DFT code projects the states on free atoms' orbitals, made orthogonal by Löwdin's method, and our own script averages over energy, so counts and shares are approximate.", "A shell's centre is the mean energy of the middle 80% of its filled states, over all its element's atoms, and its marks are the means around their 10% and 90% points. Its count includes its share of the bonds, so a formally empty shell has one too.", "Energies are from the Fermi level, and states are counted down to −12 eV. A shell may have gaps between its marks, so its centre is a mean and needn't be a level. Weight in a distant band can pull a mark far out, and the centre too.", "Densities of states are of both spins, and are converged to about 5%, except beside narrow peaks and in dips. Those at the Fermi level are averaged over about 0.1 eV, so beside a steep edge they take in its tail.", "The rest of the states lies in shells that aren't named, such as most elements' outer s, or in no orbital, as between the atoms. Most metals' empty p shells aren't projected on, so their neighbours' counts and shares take in part of that weight."], "caution": "The crystal's structure or ground state is in some doubt; see the notes after the results.", "structure": {"cell": {"a": 3.868, "b": 11.887, "c": 3.93}, "sites": [["Mg", "2a", 0, 0, 0], ["Pd", "2c", 0.5, 0, 0.5], ["Pd", "4i", 0, 0.3341, 0], ["Pd", "4j", 0, 0.1666, 0.5]], "relaxed_in": "r²SCAN", "starting_structure": "a calculated one from the Alexandria database"}, "values": {"filled_shells": {"Pd 4d": {"electrons_per_atom": 9.4, "centre_eV": -2.51, "lower_mark_eV": -4.4, "upper_mark_eV": -0.6}}, "states_at_the_fermi_level_per_eV_per_atom": 1.01, "mean_states_per_eV_per_atom_in_ranges_from_the_fermi_level": {"−1.5 to 0 eV": 1.59, "−0.3 to 0 eV": 1.2, "0 to 0.3 eV": 0.69, "0 to 1.5 eV": 0.36}, "shares_at_the_fermi_level_percent": {"Pd 4d": 91, "the rest": 9}, "states_at_the_fermi_level_per_eV_per_atom_of_its_element": {"Pd 4d": 1.1}}, "ground_state": {"method": "r²SCAN", "program": "our DFT code", "energy_above_hull_meV_per_atom": 0, "magnetic_order": "none"}, "notes_on_the_results": {"notes": ["Within 1.5 eV of the Fermi level the density of states, per eV and atom and averaged over about 0.1 eV, is highest (2.07) at −1.05 eV. Within 1.5 eV of the Fermi level it is lowest (0.23) at +0.55 eV.", "The remaining notes are on the crystal's structure and ground state.", "Learned potentials relaxed some other structures of this formula and put them higher, and DFT didn't calculate them, so one may still be lower."]}, "run_times": {"this_property": ["Our DFT code, r²SCAN single point with density of states (6 atoms, 900 k-points, 5,508-point k-mesh for the density of states): 23 s on 16 vCPUs (AMD EPYC)."]}}